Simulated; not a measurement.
{"formula": "TiWNi14", "space_group": "P4/mmm", "property": "electric field gradients and quadrupole couplings", "method": {"name": "r²SCAN", "program": "our DFT code", "known_error": "In our tests on 74 crystals, none a known magnet or with a U, 83 quadrupole couplings lay typically 10% from the measured ones, but small ones can be far off, and in four salts with nearly degenerate d orbitals Fe's Mössbauer splittings were mostly 1.6 to 3 times too large."}, "notes": ["The gradients are for atoms at rest. Vzz is the tensor's principal value of largest size. A coupling is the size of eQVzz/h, for the isotope's tabulated quadrupole moment Q (Stone, IAEA, INDC(NDS)-0833, 2021). A site's number counts its element's sites in the structure's order.", "Spin–orbit coupling is left out, which can move the gradients at and beside W. In our tests it moved some heavy elements' by next to nothing, and Bi's in Bi₂Se₃ by over half.", "The gradients are those of the magnetic state, whose order, uneven filling of the orbitals or slight distortion can give a site a gradient or an asymmetry that the structure's symmetry forbids. Where it makes a site's atoms differ, the largest is given. An NQR line leaves out the hyperfine field of that order, which would split it.", "The remaining notes are on the crystal's structure and ground state.", "r²SCAN can give a metal moments that are too large, or that the real one lacks, and can choose the wrong order."], "caution": "Some of these results are doubtful; see the notes after them.", "values": {"sites": {"Ti": {"Vzz_1e21_V_per_m2": -0.59, "asymmetry": 0.0, "Vzz_axis": "along c", "isotope": "49Ti", "quadrupole_coupling_size_MHz": 3.54, "highest_NQR_line_MHz": 0.759}, "W": {"Vzz_1e21_V_per_m2": null}, "Ni1": {"Vzz_1e21_V_per_m2": -3.94, "asymmetry": 0.0, "isotope": "61Ni", "quadrupole_coupling_size_MHz": 15.5, "highest_NQR_line_MHz": 7.73}, "Ni2": {"Vzz_1e21_V_per_m2": -2.94, "asymmetry": 0.0, "isotope": "61Ni", "quadrupole_coupling_size_MHz": 11.5, "highest_NQR_line_MHz": 5.76}, "Ni3": {"Vzz_1e21_V_per_m2": -2.02, "asymmetry": 0.43, "isotope": "61Ni", "quadrupole_coupling_size_MHz": 7.92, "highest_NQR_line_MHz": 4.08}, "Ni4": {"Vzz_1e21_V_per_m2": -3.99, "asymmetry": 0.03, "isotope": "61Ni", "quadrupole_coupling_size_MHz": 15.6, "highest_NQR_line_MHz": 7.81}, "Ni5": {"Vzz_1e21_V_per_m2": -0.49, "asymmetry": 0.48, "isotope": "61Ni", "quadrupole_coupling_size_MHz": 1.91, "highest_NQR_line_MHz": 0.99}}}, "structure": {"cell": {"a": 5.009, "c": 7.024}, "sites": [["Ti", "1a", 0, 0, 0], ["W", "1c", 0.5, 0.5, 0], ["Ni", "1b", 0, 0, 0.5], ["Ni", "1d", 0.5, 0.5, 0.5], ["Ni", "2e", 0, 0.5, 0.5], ["Ni", "2f", 0, 0.5, 0], ["Ni", "8r", 0.2504, 0.2504, 0.2548]], "relaxed_in": "r²SCAN", "starting_structure": "a calculated one from the Alexandria database"}, "ground_state": {"method": "r²SCAN", "program": "our DFT code", "energy_above_hull_meV_per_atom": 34, "magnetic_order": "ferromagnetic"}, "notes_on_the_results": {"notes": ["In 10²¹ V/m², Vzz comes out as +0.32 (asymmetry 0.00) at W. That isn't given as a value, since it changes much with the k-points.", "The gradient at Ni1, Ni2, Ni3, Ni4 and Ni5 is less sure than the known error says. In our repeats of gradients over 0.3 × 10²¹ V/m² that passed our other checks, our DFT code's and VASP's sizes differed by over a quarter at 17 of 48 sites of Ni and 12 of 44 of Ir, against 4% of all others.", "At Ni1, Ni2, Ni3, Ni4 and Ni5, a coarser mesh of k-points may change the gradient by up to a quarter, or by 0.04 × 10²¹ V/m² where it is small."]}, "run_times": {"this_property": ["Our DFT code, r²SCAN single point with electric field gradients, 2 runs (16 atoms, spin-polarised): 72 s (490 k-points) and 2.3 min (1,134 k-points) on 16 vCPUs (Intel Xeon)."]}}